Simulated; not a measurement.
{"film": "amorphous In–Zn oxide (In:Zn = 2:1)", "defect": "an oxygen vacancy", "method": "Plane-wave PAW DFT in VASP 6.6.1, with the potentials In_d, Ga_d_GW, Zn, O and H, at 450 eV, in a periodic amorphous cell of about 72 metal atoms, made self-consistent at the one k-point (¼, ¼, ¼). Each run begins with a rough one in PBEsol, which in a charged cell gives a BRMIX warning, as it starts from neutral atoms. Every run is a single point at a structure that r²SCAN relaxed in our DFT code, in a cell that a learned potential had quenched. A defect's structure is a minimum from a search about one site. It needn't be the lowest there, nor its charge the stable one. The cell has one defect for about 100 O, and a uniform background cancels any charge. Its O are matched to the perfect film's by the least movement, which also names any vacant site, and a distance from the defect is from the nearest of that site and its H. r²SCAN and LAK are meta-GGAs, and HSE06 is a screened hybrid. A shift is a core electron's binding energy, as XPS sees it, less its element's mean in the perfect cell. An initial-state shift has no hole, and is that of the depth of r²SCAN's 1s level, for the metals too. A shift with the hole comes from the cost in total energy of taking an electron from one atom's O 1s, In 3d, Ga 2p or Zn 2p shell and out of the cell, while the valence electrons relax, without spin, and the atoms and the other core electrons are held. That cost less the 1s level's depth is set against its mean over eight O, or two atoms of that metal, drawn at random from the perfect cell, and the difference is added to the initial-state shift. A defect's cell is aligned with the perfect one on the levels of the half of the atoms that lie furthest from the defect. The atoms described are any hydroxyl's O, the nearest metal to any H on metal and, where electrons are trapped, the nearby metal or pair of metals whose spheres gain most s electrons in r²SCAN. Beside an H, those must also match the metals that hold the electrons in our DFT code. If that leaves no O or no metal, the most changed one is added, which is that within 4 Å whose 1s level the defect moves most, up or down. In, Ga and Zn count as bonded to O within 2.65, 2.35 and 2.5 Å, and to H within 2.45, 2.2 and 2.25, and H to O within 1.3.", "film's_making": "The film is modelled by 8 cubic, periodic and stoichiometric cells of 168 atoms, with no surface and no hydrogen of their own. A learned potential cooled each from a melt, at 30 K/ps from 1,900 to 700 K, at no pressure. Most compositions were cooled more slowly, but those like this one then tend to crystallise. r²SCAN relaxed the cells to zero pressure, though a cube keeps a shear stress of about 1 GPa, and aged them: it put a vacancy (neutral, and +2) or a proton at each O, or a hydride beside each metal atom, relaxed, undid that and relaxed again, and kept any form that was over 0.04 eV lower with no O–O or metal–metal bond. A wider search can still find lower ones. A sputtered or ALD film isn't made so, and its structure may differ.", "known_errors": "An initial-state shift can have the wrong sign beside a defect: in our first 450 or so defects, r²SCAN's hole added 0.4 to 1.0 eV at a hydroxyl, and took 0.3 to 1.0 eV from a metal with trapped electrons, 0.2 ± 0.1 from a hydride's metal and 0.1 ± 0.2 from an O beside a vacancy. Beside a charged defect that was alone, with no free carriers, the shifts would be roughly 0.2 eV higher for each positive charge and lower for each negative one, which can be 100% of them, and that isn't added. The few drawn atoms leave the zero of the shifts with a hole unsure by about 0.04 eV, or 8% of a shift of 0.5 eV. In five defects' cells, a cutoff of 600 eV or four k-points moved r²SCAN's shifts by at most 0.01 eV, or 2% of their mean size. Between gases, such shifts were within about 5% of those of PySCF with all electrons, though each metal had only two or three gases. No larger cell was tried, and no second code has repeated a film.", "lab_check": "Against hydroxyls' measured O 1s shifts in eight crystalline hydroxides and oxyhydroxides, r²SCAN's were 14% (0.16 eV) off on average, mostly too small, which passes our bar of 25%. LAK's and HSE06's were 12% off. In amorphous InGaZnO₄, ZnGa₂O₄ and ZnAl₂O₄, seven separations of O 1s from a metal's line, less the same in that metal's own oxide, were 92% (0.23 eV) off in r²SCAN, which misses that bar, though the sources themselves scatter by 0.1 to 0.3 eV. The shifts of metal–metal bonds in GaSe and InSe had the right sign and were 33% too small, but are too few for a test. No shift at a vacancy or a hydride was checked.", "series": "XPS shifts: oxygen vacancies in amorphous In–Zn oxide (In:Zn = 2:1)", "cell": {"name": "cell 8, site 73", "atoms_with_no_defect": "In48 Zn24 O96", "side_Å": 13.08, "film's_density_g/cm³": 6.48}, "charge": "+2", "metals_about_the_vacant_site_in_the_perfect_film": "InZn3", "atoms_within_4_Å_of_the_defect_or_described_below,_by_their_numbers_in_this_cell,_xyz_in_Å": "the vacant site: 0.00 0.00 0.00; O 139: -0.13 -0.33 -1.60; Zn 58: 0.59 1.47 -1.02; Zn 55: -2.08 -0.30 -1.04; Zn 64: -0.13 -1.27 2.04; In 28: 0.95 -2.05 -1.13; O 89: 0.91 -2.25 0.90; O 148: 0.90 2.40 0.72; O 134: 1.07 -0.05 2.91; O 114: -3.01 0.54 0.53; O 106: 2.01 1.00 -2.37; In 34: 2.34 1.42 1.92; O 107: -2.39 1.43 -2.04; O 126: -1.80 -1.11 2.82; O 113: 3.50 0.55 0.36; Zn 62: -2.59 0.73 2.46; Zn 61: 3.34 -0.08 -1.47; O 99: 0.21 3.14 -1.90; O 132: -2.52 -2.07 -1.73; In 41: 0.69 0.17 -3.76; Zn 54: -3.01 2.40 -0.41; O 108: 2.94 -1.90 -1.75", "about_this_form": ["A wider search in r²SCAN has since found a lower form at this site and charge."], "atoms": [{"line": "O 1s of atom 89", "is": "the most changed O within 4 Å", "neighbours_(and_how_many_O_each_metal_has)": "Zn at 1.83 Å (3 O), Zn at 1.97 Å (5 O), In at 2.04 Å (4 O)", "from_the_defect_Å": 2.59, "in_the_perfect_film": "Zn at 1.88 Å (5 O), Zn at 1.90 Å (4 O), In at 2.05 Å (5 O)", "moved_from_there_Å": 0.11, "initial-state_shift_in_r²SCAN_eV": 0.05, "of_which_the_change_from_the_perfect_film_eV": 0.81, "shift_with_the_hole_eV": {"r²SCAN": 0.16, "LAK": 0.17, "HSE06": 0.15}}, {"line": "Zn 2p of atom 64", "is": "the most changed metal within 4 Å", "neighbours": "O at 1.83, 1.84 and 1.93 Å; nearest metal Zn at 3.13 Å", "from_the_defect_Å": 2.41, "in_the_perfect_film": "O at 1.90, 1.91, 1.95 and 2.02 Å; nearest metal In at 3.09 Å", "moved_from_there_Å": 0.4, "initial-state_shift_in_r²SCAN_eV": 0.71, "of_which_the_change_from_the_perfect_film_eV": 1.26, "shift_with_the_hole_eV": {"r²SCAN": 0.51, "LAK": 0.47, "HSE06": 0.58}}], "other_atoms_within_4_Å": {"columns": "the atom (and its neighbours), its distance from the defect in Å, its initial-state shift in r²SCAN, and the change in that from the perfect film, in eV", "rows": ["O 139 (In2Zn2, was In3Zn) 1.64 0.78 0.55", "Zn 58 (4 O) 1.88 0.40 0.26", "Zn 55 (4 O) 2.34 0.37 -0.04", "In 28 (4 O, was 5 O) 2.52 0.40 0.27", "O 148 (In3Zn) 2.66 0.45 0.23", "O 134 (In2Zn2) 3.10 0.08 0.12", "O 114 (InZn3) 3.11 0.15 0.09", "O 106 (In2Zn2) 3.26 0.10 -0.06", "In 34 (6 O) 3.34 -0.17 0.00", "O 107 (In2Zn2) 3.45 -0.24 -0.08", "O 126 (Zn4) 3.52 0.28 0.40", "O 113 (In3Zn) 3.56 0.06 -0.09", "Zn 62 (4 O) 3.65 0.28 0.12", "Zn 61 (4 O) 3.65 0.00 -0.08", "O 99 (In2Zn) 3.68 -0.72 -0.07", "O 132 (InZn2, was In3Zn) 3.70 0.07 0.46", "In 41 (6 O) 3.83 0.66 0.30", "Zn 54 (4 O, was 5 O) 3.87 -0.03 -0.03", "O 108 (In3Zn) 3.91 0.60 0.13"]}, "initial-state_shifts_in_r²SCAN_of_the_cell's_95_O": {"mean_change_from_the_perfect_film_of_the_12_within_4_Å_eV": 0.21, "greatest_eV": {"here": 0.84, "at_the_same_sites_in_the_perfect_film": 0.82}, "number_over_+0.8_eV": {"here": 2, "at_the_same_sites_in_the_perfect_film": 1}}, "rough_addition_to_the_shifts_beside_the_defect_if_it_were_alone,_with_no_background_or_free_carriers,_as_a_point_charge_in_the_film's_calculated_static_permittivity_eV": 0.36, "mean_seconds_for_one_hole_on_16_vCPUs,_with_the_last_two_starting_from_r²SCAN's_orbitals": {"the start in PBEsol": 239, "r²SCAN": 482, "LAK": 476, "HSE06": 2300}, "run_times": ["r²SCAN ground state, with core levels and field gradients, in VASP, 2 runs (167 to 168 atoms): 722 to 753 s each on 16 vCPUs (AMD EPYC, Intel Xeon).", "single points with a core hole in r²SCAN, then LAK, then HSE06, in VASP, 2 runs (167 atoms): 2,910 to 4,089 s each on 16 vCPUs (AMD EPYC, Intel Xeon).", "LAK ground state, with core levels and field gradients, in VASP (167 atoms): 704 s on 16 vCPUs (Intel Xeon).", "HSE06 ground state, with core levels and field gradients, in VASP (167 atoms): 2,421 s on 16 vCPUs (Intel Xeon)."]}